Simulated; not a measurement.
{"material": "amorphous SiO₂/largely crystalline HfO₂ with an oxide layer of 50% Ge and 50% Sr, at 3.6×10¹⁴ cations/cm²", "family": "thinner and thicker dipole layers between amorphous silica and largely crystalline hafnia", "design": {"dopant": "Sr", "codopant": "Ge", "share": 50, "cations": 4}, "added_cations_1e14_per_cm2": {"Ge": 1.81, "Sr": 1.81}, "method": "Learned potentials made this structure. NEP89 quenched the two films, and PET-MAD relaxed them, and then, with every mass set to 25 u, melted the middle of the stack at 5000 K, held it at 3200 K for 4.5 ps, cooled it to 1400 K in 9 ps and then to 100 K, and relaxed it. r²SCAN at 500 eV (PAW, Γ point, dipole correction) then relaxed it for up to 12 steps, towards 0.12 eV/Å. Atoms tagged 0 stayed where the potentials put them, and those tagged 2 moved as one body. The undoped stacks' and crystalline oxides' values were calculated beforehand in the DFT code, with the same PAW files. A threshold shift is the vacuum step of a blank, which is the same stack with a layer of HfO₂, less this stack's. The blank's layer has as many cations as this one. What HSE06 adds to the blank is taken from a blank with eight. No cell was tested for whether bonds still join the silica to the hafnia.", "check_against_measurements": "At this dose the method failed its check. With La, Al and Y, mean shifts from the blank were 0.165 V off, where predicting no shift gives 0.166, though the three came out in the measured order. From the stack with no layer, which wasn't the check's zero, they were 0.05 V off. The measured values were interpolated or scaled from other doses, and the other elements and quantities are unchecked at this one. No measured shift was compared for Ge. Measured with Sr alone, in other stacks: the most negative of five caps of unknown dose (Kirsch et al., Applied Physics Letters, 2008), whose shifts were 0.25 to 0.6 V in size (Sivasubramani et al., VLSI Symposium 2007).", "limits": "There is no silicon channel, gate metal or fixed charge, and the layer was put at the interface by hand. The potentials have no explicit long-range electrostatics. PET-MAD's energies favour large dipoles more than r²SCAN's do, so it probably exaggerates differences between layers. The slab's free faces can set its gap. The melt's height is fixed by an assumed volume for each oxide, which the added thickness mostly repeats.", "note": "This is one small glass. Its step scatters from glass to glass by 0.6 to 1.2 V, depending on the layer, so only the mean of many is a prediction. A state's shares are as the DFT code divides it among the atoms, and another division would give other shares.", "zero_of_the_shifts": "The blank only adds HfO₂ to HfO₂, which should shift nothing, yet its vacuum step lies 0.21 ± 0.05 V from that of the stack with no layer, for an unknown cause. So the zero of these shifts is unsure by about that much, and those from the blank were mostly more negative than the measured ones.", "threshold_shift_of_all_cells_V": {"mean": -0.44, "standard_error": 0.072, "cells": 128, "mean_from_the_stack_with_no_layer": -0.226}, "r2SCAN": {"vacuum_step_hafnia_less_silica_eV": -0.116, "slab_gap_eV": 3.774, "highest_filled_state_shares": {"O": 0.95, "Si": 0.0, "Hf": 0.05, "Sr": 0.0, "Ge": 0.0}, "lowest_empty_state_shares": {"O": 0.55, "Si": 0.07, "Hf": 0.18, "Sr": 0.07, "Ge": 0.14}, "threshold_shift_V": -1.48, "largest_force_left_eV_per_angstrom": 0.065, "dopants": {"Ge": {"effective_coordination_number": 4.05, "oxygen_bond_angstrom": 1.792, "share_of_its_oxygens_on_Si": 0.0, "share_of_its_oxygens_on_Hf": 1.0}, "Sr": {"effective_coordination_number": 5.09, "oxygen_bond_angstrom": 2.508, "share_of_its_oxygens_on_Si": 0.4, "share_of_its_oxygens_on_Hf": 0.8}}, "Si_O_Si_bridges": 45, "oxygens_on_one_Si": 6, "O_O_bonds": 0}, "structure_from_the_learned_potentials": {"cell_angstrom": [10.5, 10.5, 28.0], "elements": "O O Si O O O O O O Si Si O Si Si Si O O O Si O O O Si O O O Si Si O O Si O O O Si O Si O O Si O O O O O Si O Si O Si Si O O Si Si Si O O O O O Si O O O O Si Si O O O O Hf O O Hf Hf O O Hf O O O Hf O O O O O O O O O Hf O O O Hf Hf O O Hf O Hf O O Hf O Hf O Hf O O O Hf O Hf Hf O O O O O Hf Hf O Hf Hf Hf Hf O O O O O O Hf O O O O Hf O O O O Sr O Sr Ge Ge O O O", "tags": "0111101110000010111110111110000101101110001000100110001101101110110101012112212111112221121122221122211112222121211112222211211211111122112222221111111111", "positions_angstrom": [[4.499, 5.243, 8.112], [1.909, 2.444, 9.781], [6.984, 4.765, 12.095], [9.152, 4.884, 15.464], [3.86, 7.09, 13.203], [5.368, 9.921, 7.942], [6.094, 6.093, 12.385], [8.983, 0.223, 9.968], [8.204, 5.37, 11.182], [0.792, 3.009, 8.763], [7.914, 2.068, 6.488], [8.447, 5.785, 8.622], [2.76, 0.124, 5.748], [0.438, 2.083, 5.978], [7.852, 6.377, 9.957], [2.792, 8.955, 5.334], [2.128, 5.477, 11.987], [8.411, 7.916, 10.148], [2.279, 6.914, 12.742], [2.477, 4.38, 15.24], [0.278, 9.168, 10.586], [0.823, 3.657, 5.593], [5.016, 7.253, 12.035], [6.065, 1.219, 9.94], [8.324, 9.508, 12.182], [8.192, 2.162, 11.415], [1.75, 1.816, 11.271], [3.788, 9.513, 8.135], [1.086, 4.467, 8.044], [6.609, 2.054, 5.483], [2.963, 7.455, 6.165], [4.246, 6.977, 10.601], [4.731, 3.863, 5.858], [6.152, 3.45, 11.515], [4.707, 5.672, 9.675], [4.02, 1.155, 5.329], [3.273, 4.296, 11.955], [2.129, 8.209, 11.83], [5.768, 8.684, 12.015], [8.201, 5.135, 7.165], [9.337, 1.757, 5.735], [6.716, 5.608, 6.596], [0.168, 1.624, 11.635], [8.079, 3.522, 7.192], [2.84, 0.066, 7.367], [6.01, 0.874, 8.358], [6.281, 6.082, 9.708], [5.057, 2.26, 6.016], [9.622, 5.495, 6.394], [9.437, 1.68, 10.563], [6.61, 1.897, 11.316], [3.342, 8.028, 7.642], [1.396, 0.926, 5.288], [5.08, 5.308, 6.583], [1.911, 9.397, 10.795], [8.918, 3.767, 14.263], [7.493, 1.018, 7.679], [2.258, 0.31, 11.546], [4.257, 4.445, 13.18], [1.676, 6.366, 6.182], [3.995, 4.449, 10.482], [6.78, 9.69, 12.829], [9.853, 2.842, 9.511], [4.261, 6.503, 5.785], [3.046, 9.462, 9.623], [10.429, 3.83, 13.642], [0.707, 5.04, 6.532], [9.135, 9.275, 10.74], [0.707, 1.94, 7.56], [2.552, 2.84, 12.198], [5.08, 1.998, 7.629], [6.296, 0.788, 12.492], [9.151, 4.749, 21.173], [6.597, 9.559, 14.412], [9.273, 2.271, 18.731], [3.899, 2.162, 22.279], [7.399, 2.163, 22.281], [7.694, 7.896, 16.869], [5.648, 6.111, 22.654], [9.161, 9.2, 17.483], [7.323, 2.613, 17.183], [5.723, 10.294, 19.111], [0.565, 8.312, 17.229], [5.796, 8.689, 16.416], [0.395, 8.885, 20.897], [9.152, 3.306, 22.703], [3.899, 8.884, 20.894], [0.382, 3.213, 16.569], [7.638, 4.256, 13.445], [3.903, 6.163, 20.695], [0.12, 0.372, 17.174], [3.54, 8.123, 17.055], [7.393, 8.883, 20.896], [9.144, 9.997, 21.18], [7.397, 6.164, 20.695], [9.144, 0.863, 22.653], [1.301, 6.861, 14.01], [4.124, 0.95, 18.408], [5.647, 10.001, 21.183], [7.403, 3.634, 20.887], [2.148, 3.304, 22.697], [0.393, 6.512, 18.649], [5.581, 3.878, 15.504], [4.412, 5.324, 14.992], [9.345, 5.018, 18.923], [0.399, 6.165, 20.694], [5.652, 4.751, 21.172], [5.648, 0.866, 22.66], [0.396, 7.408, 22.284], [9.035, 10.256, 19.141], [3.897, 7.409, 22.283], [2.378, 10.202, 18.852], [9.143, 8.552, 22.708], [5.561, 5.168, 19.114], [8.972, 3.816, 17.305], [5.333, 7.055, 15.427], [7.384, 6.599, 18.538], [0.397, 2.161, 22.277], [2.147, 6.109, 22.65], [3.901, 3.633, 20.885], [2.147, 0.862, 22.65], [0.395, 0.914, 20.694], [7.576, 10.422, 16.957], [7.336, 1.084, 18.608], [7.394, 7.408, 22.284], [2.147, 7.536, 19.112], [0.714, 5.21, 14.972], [2.147, 9.996, 21.178], [2.18, 3.837, 17.388], [5.619, 3.813, 17.551], [8.674, 2.29, 14.834], [7.312, 5.09, 17.313], [1.772, 2.213, 18.655], [3.827, 2.639, 17.231], [3.905, 0.914, 20.696], [2.147, 8.552, 22.706], [3.961, 6.561, 18.613], [5.658, 7.639, 18.34], [7.394, 0.914, 20.697], [0.399, 3.634, 20.883], [5.644, 8.555, 22.712], [2.151, 4.748, 21.172], [9.148, 6.111, 22.652], [5.65, 3.308, 22.698], [0.854, 5.671, 16.923], [2.138, 4.996, 19.056], [0.394, 1.526, 14.913], [4.763, 0.036, 16.705], [6.351, 1.48, 15.143], [0.268, 1.332, 18.687], [2.147, 8.797, 17.833], [9.181, 7.608, 18.845], [5.63, 2.286, 18.923], [3.945, 5.236, 17.11]]}, "structure_after_r2SCAN": {"cell_angstrom": [10.5, 10.5, 28.0], "elements": "O O Si O O O O O O Si Si O Si Si Si O O O Si O O O Si O O O Si Si O O Si O O O Si O Si O O Si O O O O O Si O Si O Si Si O O Si Si Si O O O O O Si O O O O Si Si O O O O Hf O O Hf Hf O O Hf O O O Hf O O O O O O O O O Hf O O O Hf Hf O O Hf O Hf O O Hf O Hf O Hf O O O Hf O Hf Hf O O O O O Hf Hf O Hf Hf Hf Hf O O O O O O Hf O O O O Hf O O O O Sr O Sr Ge Ge O O O", "tags": "0111101110000010111110111110000101101110001000100110001101101110110101012112212111112221121122221122211112222121211112222211211211111122112222221111111111", "positions_angstrom": [[4.499, 5.243, 8.112], [1.948, 2.487, 9.756], [7.162, 4.695, 12.14], [9.391, 4.77, 15.397], [4.048, 7.086, 13.312], [5.368, 9.921, 7.942], [6.245, 6.008, 12.511], [9.162, 0.164, 9.921], [8.297, 5.365, 11.17], [0.792, 3.009, 8.763], [7.914, 2.068, 6.488], [8.447, 5.785, 8.622], [2.76, 0.124, 5.748], [0.438, 2.083, 5.978], [7.912, 6.38, 9.975], [2.792, 8.955, 5.334], [2.297, 5.558, 12.059], [8.509, 7.904, 10.159], [2.449, 6.979, 12.838], [2.839, 4.844, 15.447], [0.407, 9.093, 10.683], [0.823, 3.657, 5.593], [5.2, 7.211, 12.129], [6.072, 1.215, 9.94], [8.464, 9.527, 12.175], [8.244, 2.064, 11.356], [1.826, 1.869, 11.254], [3.788, 9.513, 8.135], [1.086, 4.467, 8.044], [6.609, 2.054, 5.483], [2.963, 7.455, 6.165], [4.396, 6.97, 10.702], [4.731, 3.863, 5.858], [6.259, 3.427, 11.559], [4.772, 5.67, 9.705], [4.02, 1.155, 5.329], [3.395, 4.329, 12.04], [2.377, 8.304, 11.945], [5.969, 8.627, 12.159], [8.201, 5.135, 7.165], [9.337, 1.757, 5.735], [6.716, 5.608, 6.596], [0.249, 1.658, 11.604], [8.079, 3.522, 7.192], [2.84, 0.066, 7.367], [6.01, 0.874, 8.358], [6.343, 6.069, 9.721], [5.057, 2.26, 6.016], [9.622, 5.495, 6.394], [9.519, 1.638, 10.542], [6.66, 1.862, 11.322], [3.342, 8.028, 7.642], [1.396, 0.926, 5.288], [5.08, 5.308, 6.583], [2.03, 9.409, 10.858], [9.312, 3.678, 14.176], [7.493, 1.018, 7.679], [2.356, 0.369, 11.513], [4.36, 4.421, 13.284], [1.676, 6.366, 6.182], [4.087, 4.455, 10.534], [6.961, 9.719, 12.886], [9.86, 2.834, 9.496], [4.261, 6.503, 5.785], [3.104, 9.448, 9.632], [10.84, 3.94, 13.638], [0.707, 5.04, 6.532], [9.266, 9.246, 10.756], [0.707, 1.94, 7.56], [2.64, 2.874, 12.189], [5.08, 1.998, 7.629], [6.377, 0.756, 12.496], [9.708, 5.098, 21.256], [6.919, 9.687, 14.48], [9.832, 2.653, 18.783], [4.456, 2.511, 22.361], [7.956, 2.512, 22.363], [8.153, 8.253, 16.964], [6.206, 6.46, 22.736], [9.692, 9.52, 17.546], [7.934, 2.979, 17.175], [6.329, 10.637, 19.183], [1.106, 8.579, 17.31], [6.205, 8.839, 16.434], [0.952, 9.235, 20.98], [9.709, 3.656, 22.785], [4.456, 9.234, 20.977], [0.938, 3.491, 16.522], [7.983, 4.103, 13.36], [4.46, 6.512, 20.778], [0.691, 0.642, 17.233], [4.016, 8.331, 17.075], [7.951, 9.233, 20.978], [9.701, 10.347, 21.263], [7.954, 6.514, 20.778], [9.702, 1.212, 22.735], [1.431, 6.983, 14.064], [4.728, 1.195, 18.477], [6.204, 10.35, 21.266], [7.961, 3.984, 20.969], [2.705, 3.654, 22.779], [0.852, 6.842, 18.73], [6.046, 4.113, 15.504], [4.8, 5.507, 15.009], [9.789, 5.401, 19.129], [0.957, 6.515, 20.776], [6.209, 5.1, 21.254], [6.205, 1.215, 22.742], [0.953, 7.757, 22.366], [9.716, 10.667, 19.205], [4.455, 7.758, 22.366], [2.97, 10.492, 18.906], [9.7, 8.902, 22.79], [6.103, 5.467, 19.179], [9.574, 4.247, 17.425], [5.757, 7.227, 15.415], [7.893, 6.943, 18.648], [0.955, 2.511, 22.36], [2.704, 6.458, 22.732], [4.459, 3.982, 20.968], [2.705, 1.212, 22.733], [0.952, 1.263, 20.776], [8.22, 10.83, 17.047], [7.937, 1.485, 18.662], [7.951, 7.758, 22.367], [2.67, 7.828, 19.193], [0.947, 5.306, 15.08], [2.704, 10.346, 21.261], [2.748, 4.013, 17.459], [6.22, 4.14, 17.55], [9.185, 2.143, 14.592], [7.87, 5.466, 17.386], [2.216, 2.502, 18.714], [4.362, 2.86, 17.278], [4.462, 1.263, 20.778], [2.704, 8.901, 22.788], [4.462, 6.798, 18.675], [6.123, 7.921, 18.404], [7.952, 1.264, 20.779], [0.957, 3.984, 20.966], [6.202, 8.905, 22.795], [2.708, 5.098, 21.254], [9.705, 6.46, 22.734], [6.207, 3.658, 22.781], [0.596, 5.921, 16.984], [2.619, 5.327, 19.013], [0.941, 1.644, 15.011], [5.283, 0.234, 16.774], [6.879, 1.649, 15.233], [0.735, 1.564, 18.79], [2.689, 9.077, 17.917], [9.681, 8.0, 18.952], [6.21, 2.616, 18.911], [4.505, 5.465, 17.165]]}, "run_times": ["melt and quench of 2 cells with the learned potential PET-MAD, 64 runs (154 atoms): 1,842 to 5,367 s each on 4 vCPUs (AMD EPYC, Intel Xeon).", "r²SCAN relaxation, 128 runs (154 atoms): 109 to 813 s each on 16 vCPUs (AMD EPYC, Intel Xeon).", "HSE06 single point, 4 runs (154 atoms): 447 to 645 s each on 16 vCPUs (AMD EPYC)."]}